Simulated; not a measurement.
{"subject": "Diffusion of one Co adatom on Au(111) under 1.5% of biaxial compression", "series": ["Adatoms on Au(111) under 1.5% of biaxial compression, in which the adatom changes", "Co adatoms on Au(111), under strain, in which the biaxial strain changes"], "substrate": "The cell has Au₆₄ and one adatom, in 11.42 × 11.42 Å at 60°, and is 22.6 Å high. It was cut from the fcc crystal (a = 4.101 Å in r²SCAN+rVV10), with close-packed rows along x, and its lowest 32 atoms are held. The clean slab was relaxed in each semilocal method, also from one random shake, which found nothing lower by over 0.02 eV. No other reconstruction was tried, whatever the real face does.", "method": {"r²SCAN+rVV10": "Plane-wave PAW in the DFT code, with a cutoff of 510 eV (the middle of a smooth one), 3 × 3 k-points centred on Γ, Gaussian smearing of 0.15 eV extrapolated to zero, and a dipole correction. Spin is collinear, with a free moment. Each site and saddle is converged to 0.03 eV/Å on DFT's own forces, and each saddle's DFT curvature along its path is negative or nearly zero, unless a doubt says otherwise. Forces had an SCF tolerance of 1e-6 eV an atom, which is looser than the default. Each energy had the default, and the program's search for lower electronic states.", "PBEsol": "Converged in the same way at its own lattice constant (-0.4%), with a cutoff of 420 eV. Its points began at r²SCAN+rVV10's, and it had no search of its own for other sites or paths.", "RPBE": "Converged in the same way at its own lattice constant (+2.4%), with a cutoff of 420 eV. Its points began at r²SCAN+rVV10's, and it had no search of its own for other sites or paths.", "search": "The learned potential PET-OMat-S v1.0.0, corrected to this case's 15 r²SCAN+rVV10 points, proposed the structures. From 6 unlike places it found 2 sites and traced 1 path between sites, and 4 exchanges with one surface atom, of which DFT followed the lowest if it came within about 0.6 eV of the hops. Every energy here is DFT's, but which sites a saddle joins, and the stability of each point in other directions, rest on that corrected potential. An exchange that DFT didn't follow can still end far below the adatom's lowest site.", "left_out": "The energies have no zero-point or thermal part, and no spin–orbit coupling. The cell is neutral, and the surface has no defects but those named."}, "known_errors": ["No measurement on a strained, capped, alloyed or partly covered metal was compared. Against 87 measured barriers on flat faces, mostly of metals, r²SCAN+rVV10's median error is 26% (0.08 eV), more often too high than too low, which misses our mark of 20%. Between cases that share an adatom or a substrate and differ by over 0.1 eV, it has the right order in 169 of 186 pairs, with a mean error of 47% of the mean difference. The measurements have errors too, and those of different laboratories sometimes differ severalfold. On the 67 that all three have, the median errors are 25% in r²SCAN+rVV10, 26% in PBEsol and 19% in RPBE.", "Against 26 measured adsorption energies of metal atoms, nearly all on metals, r²SCAN+rVV10's median error is 26% (0.53 eV; always guessing the measured median gives 15%), and it binds too strongly in 21. That misses our mark of 10%.", "A harder search from other starts, begun on another potential, was made for 24 random cases of this sort. It changed none of 31 barriers by over 0.03 eV, and 2 more had a value in only one of the searches. Rearranged structures are only met by chance, and it met one over 0.1 eV below the usual search's lowest in 1 of those cases. In one its lowest site was 1.6 eV (20%) higher.", "In 15 random cases on flat metals, two more layers with a finer k-mesh and more vacuum changed barriers by a mean of 0.01 eV (2% of their mean size) and at most 0.03 eV, and adsorption energies by a mean of 0.04 eV (1% or less of their mean size) and at most 0.14 eV. In 1 case the larger cell gave no barrier. In one more the two cells' lowest sites were unlike structures, 2.8 eV apart.", "In 11 random cases on flat metals, a wider cell changed barriers by a mean of 0.01 eV (3% of their mean size) and at most 0.07 eV, and adsorption energies by a mean of 0.04 eV (1% of their mean size) and at most 0.11 eV. In one more the two cells' lowest sites were unlike structures, 1.1 eV apart."], "meanings": "An adsorption energy is from the clean slab and the free atom, and is negative where the atom binds. A barrier for hopping is the highest saddle on the lowest route that was found from the adatom's lowest site to a copy of it, less that site's energy. A structure counts as rearranged, and not as a site, if an atom of the slab has left its place, or if the adatom lies over 2 Å below where it would touch the slab from above (by covalent radii).", "energies_eV": {"barrier for hopping, in the easiest direction": {"r²SCAN+rVV10": 0.092, "PBEsol": 0.116, "RPBE": 0.07}, "adsorption energy": {"r²SCAN+rVV10": -3.013, "PBEsol": -3.203, "RPBE": -2.254}}, "agreement_between_methods": ["The barrier for hopping spans 0.046 eV among these 3 methods, or 50% of their mean size.", "The adsorption energy spans 0.949 eV among these 3 methods, or 34% of their mean size.", "They agree on the sign of each energy that more than one of them gives."], "rates_per_second": {"about": "At 25, 100, 250 and 400 °C, for crossing one copy of that saddle from the site that its barrier counts from, by transition-state theory with no tunnelling or recrossing. Every method takes r²SCAN+rVV10's prefactors, which treat the adatom alone, on a held slab, as a quantum harmonic oscillator. The prefactors haven't been checked against measurements, and an error of 0.1 eV in a barrier changes a rate 49-fold at 25 °C and 5.6-fold at 400 °C.", "hopping, in the easiest direction": {"prefactor": "2.7e12, 2.7e12, 2.7e12, 2.7e12 (from vibrations of 3.5, 3.5 and 5.9 THz at the site, and 4.6 and 5.9 THz across the saddle)", "note": "The barrier is under 3 kT from 25 °C in RPBE, and from 100 °C in r²SCAN+rVV10, and from 250 °C in PBEsol. The motion is then no longer by separate hops, and the rate is only a scale.", "r²SCAN+rVV10": "7.5e10, 1.5e11, 3.5e11, 5.5e11", "PBEsol": "2.9e10, 7.3e10, 2.0e11, 3.6e11", "RPBE": "1.8e11, 3.0e11, 5.7e11, 8.0e11", "fastest_over_slowest": "6, 4.2, 2.8, 2.2"}}, "routes_in_r²SCAN+rVV10": {"barrier for hopping, in the easiest direction": "Routes of this height span the whole plane. On the corrected potential one of them has 2 moves, of 1.6 and 1.6 Å, and advances by (-2.9, 0.0) Å."}, "sites_and_saddles_in_r²SCAN+rVV10": {"lowest site": {"place": "an fcc hollow (above no atom of the second layer)", "nearest_neighbours_A": "3 Au at 2.51", "height_over_the_clean_slab's_outermost_atom_A": 1.83, "most_displaced_atom_of_the_slab": "Au, by 0.08 Å", "adatom's_Bader_charge_e": 0.5, "adatom's_Hirshfeld_moment_muB": 2.18, "cell's_moment_muB": 2.21, "change_in_the_work_function_eV": -0.54, "atoms_around_the_adatom_A": "Co 0.00 0.00 0.00; Au -1.50 -0.87 -1.82; Au 0.00 1.73 -1.82; Au 1.50 -0.87 -1.82; Au 2.86 1.65 -1.81; Au 0.00 -3.30 -1.81; Au -2.86 1.65 -1.81"}, "saddle of the hop": {"energy_over_the_lowest_site_eV": 0.092, "place": "a bridge", "nearest_neighbours_A": "2 Au at 2.46, 1 Au at 2.85, 1 Au at 2.86", "height_over_the_clean_slab's_outermost_atom_A": 1.78, "most_displaced_atom_of_the_slab": "Au, by 0.21 Å", "adatom's_Bader_charge_e": 0.51, "adatom's_Hirshfeld_moment_muB": 2.2, "cell's_moment_muB": 2.3, "change_in_the_work_function_eV": -0.5, "adatom's_rough_share_of_the_motion_along_the_path": 0.95, "atoms_around_the_adatom_A": "Co 0.00 0.00 0.00; Au -0.81 -1.38 -1.87; Au 0.79 1.39 -1.87; Au 2.05 -1.18 -1.59; Au -2.06 1.19 -1.59; Au 0.72 -3.75 -1.77; Au 3.61 1.25 -1.77; Au -0.74 3.77 -1.76; Au -3.63 -1.24 -1.76"}, "other site 1": {"energy_over_the_lowest_site_eV": 0.019, "place": "an hcp hollow (above an atom of the second layer)", "nearest_neighbours_A": "3 Au at 2.52", "height_over_the_clean_slab's_outermost_atom_A": 1.84, "most_displaced_atom_of_the_slab": "Au, by 0.08 Å", "adatom's_Bader_charge_e": 0.5, "adatom's_Hirshfeld_moment_muB": 2.18, "cell's_moment_muB": 2.22, "change_in_the_work_function_eV": -0.55, "atoms_around_the_adatom_A": "Co 0.00 0.00 0.00; Au 1.49 0.86 -1.83; Au 0.00 -1.72 -1.83; Au -1.49 0.86 -1.83; Au 2.86 -1.65 -1.81; Au 0.00 3.31 -1.81; Au -2.87 -1.65 -1.81"}}, "clean_surface": {"work_function_eV": {"r²SCAN+rVV10": 5.19, "PBEsol": 5.24, "RPBE": 4.95}, "top_layer's_d_band_centre_from_the_Fermi_level_eV": {"r²SCAN+rVV10": {"Au": -3.74}}}, "free_atom": {"moment_muB": {"r²SCAN+rVV10": 3.0, "PBEsol": 3.0, "RPBE": 3.0}}, "run_times": ["r²SCAN+rVV10 relaxation of a bulk metal in the DFT code (1 atoms): 8 s on 8 vCPUs (AMD EPYC).", "r²SCAN+rVV10 relaxation of a clean slab (64 atoms): 371 s on 16 vCPUs (AMD EPYC).", "search for sites and paths on the learned potential PET-OMat-S v1.0.0 (65 atoms): 89 s on 8 vCPUs (Intel Xeon).", "r²SCAN+rVV10 single points that steer the search in the DFT code, 5 runs (65 atoms): 30 to 36 s each on one H100.", "search for sites and paths on the learned potential PET-OMat-S v1.0.0, corrected to the DFT points so far, 2 runs (65 atoms): 138 to 140 s each on 8 vCPUs (AMD EPYC, Intel Xeon).", "r²SCAN+rVV10 points that settle a minimum, and its search for lower states, in the DFT code, 2 runs (65 atoms): 40 to 41 s each on one H100.", "r²SCAN+rVV10 points that settle a saddle, and its search for lower states, in the DFT code (65 atoms): 86 s on one H100.", "r²SCAN+rVV10 single point of a clean slab, with the search for lower states, in the DFT code (64 atoms): 26 s on one H100.", "r²SCAN+rVV10 states of a free atom in the DFT code (1 atoms): 152 s on 8 vCPUs (AMD EPYC).", "r²SCAN+rVV10 single points for the adatom's vibrations in the DFT code, 2 runs (65 atoms): 69 to 76 s each on one H100.", "PBEsol relaxation of a bulk metal in the DFT code (1 atoms): 7 s on 8 vCPUs (AMD EPYC).", "PBEsol relaxation of a clean slab, 2 runs (64 atoms): 19 to 300 s each on 16 vCPUs (AMD EPYC).", "PBEsol single point of a clean slab, with the search for lower states, in the DFT code (64 atoms): 300 s on 16 vCPUs (AMD EPYC).", "PBEsol states of a free atom in the DFT code (1 atoms): 26 s on 8 vCPUs (AMD EPYC).", "PBEsol points that settle a minimum, and its search for lower states, in the DFT code, 2 runs (65 atoms): 28 to 32 s each on one H100.", "PBEsol points that settle a saddle, and its search for lower states, in the DFT code (65 atoms): 71 s on one H100.", "RPBE relaxation of a bulk metal in the DFT code (1 atoms): 7 s on 8 vCPUs (AMD EPYC).", "RPBE relaxation of a clean slab, 2 runs (64 atoms): 24 to 245 s each on 16 vCPUs (AMD EPYC).", "RPBE single point of a clean slab, with the search for lower states, in the DFT code (64 atoms): 828 s on 16 vCPUs (Intel Xeon).", "RPBE states of a free atom in the DFT code (1 atoms): 30 s on 8 vCPUs (AMD EPYC).", "RPBE points that settle a minimum, and its search for lower states, in the DFT code, 2 runs (65 atoms): 35 to 40 s each on one H100.", "RPBE points that settle a saddle, and its search for lower states, in the DFT code (65 atoms): 59 s on one H100."]}